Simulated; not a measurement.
{"formula": "BiIn3Te6", "space_group": "P2_1/m", "property": "point defect", "of": {"defect": "F on Te's site", "site": ["Te", "2e", 0.2067, 0.25, 0.5665]}, "method": {"name": "HSE06 supercell at one k-point, with the atoms held where r²SCAN+rVV10 left them after a search in PBEsol, and corrected for its size", "program": "VASP 6.6.1, with our DFT code for the band gap and the permittivities, and pydefect 0.10.1 for the correction", "known_error": "Twenty donors' levels were 0.13 eV from measured ones on average, but the eight deeper than 0.1 eV were 0.3 off and the worst 1.2; those tests had no host whose gap r²SCAN closes."}, "notes": ["A shallow level's depth isn't the hybrid's own, since the model takes its mass and permittivity from the study in r²SCAN.", "The remaining notes are on the crystal's structure and ground state.", "Without spin–orbit coupling, the gap in r²SCAN+rVV10 of a compound of Pb, Bi or Po can be far wider than the real one, as it is in PbTe and Bi₂Te₃."], "caution": "Some of these results are doubtful; see the notes after them.", "structure": {"cell": {"a": 12.458, "b": 4.265, "c": 13.889, "beta": 116.92}, "sites": [["Bi", "2e", 0.2268, 0.25, 0.2398], ["In", "2e", 0.2086, 0.25, 0.9373], ["In", "2e", 0.4576, 0.25, 0.6641], ["In", "2e", 0.8454, 0.25, 0.3108], ["Te", "2e", 0.0066, 0.25, 0.7225], ["Te", "2e", 0.2067, 0.25, 0.5665], ["Te", "2e", 0.4352, 0.25, 0.1875], ["Te", "2e", 0.6366, 0.25, 0.5903], ["Te", "2e", 0.6503, 0.25, 0.1016], ["Te", "2e", 0.8723, 0.25, 0.961]], "relaxed_in": "r²SCAN+rVV10", "starting_structure": "a calculated one from the Alexandria database"}, "values": {"host_band_gap_eV": 0.24, "stable_charges": [1, 0], "transition_levels": [{"charges": "+1/0", "above_valence_band_eV": 0.24, "below_conduction_band_eV": 0.0, "kind": "shallow donor"}]}, "ground_state": {"method": "r²SCAN+rVV10", "program": "our DFT code", "energy_above_hull_meV_per_atom": 69, "magnetic_order": "none"}, "notes_on_the_results": {"notes": ["Charges from +1 to −1 were calculated, in a supercell of 60 atoms whose images lie 12.5 Å apart. There, at one mean-value k-point, away from Γ, VASP relaxed 13 defect structures with PBEsol, and then, with r²SCAN+rVV10, the best at each charge that the defect held. A relaxation stops, often at its first step in the second functional, once it is predicted to gain under 4 meV more in the first or 8 meV in the second, and that gain is counted. One that runs out of steps may have up to 50 meV left. The size correction (after Kumagai and Oba) uses a static permittivity of 19 to 107 by axis, from our DFT code's perturbation theory with r²SCAN. That functional gives this crystal a direct gap of only 0.51 eV, so the permittivity is a rough one, from a coarse k-mesh that avoids the points of high symmetry. Of three sites it is on the one that is lowest at a charge of +1, by 0.00 and 0.14 eV in PBEsol. Its other charges were started only there, and on another site its levels may differ. Of the six sites that Te has, only three were calculated.", "VASP then ran HSE06 on three of the defect's structures and on the perfect cell, with the atoms held. Those are the states that were stable in r²SCAN or might become so, and the hybrid hasn't tested any other charge. The valence-band top is the perfect cell's highest level, moved by r²SCAN's step from its k-point to the true top, and the gap of 0.2 eV is HSE06's by our DFT code. Spin–orbit coupling is left out, and may narrow that gap by up to about 1 eV.", "As the Fermi level rises through the gap, the defect's charge goes from +1 to 0. (+1/0) is shallow: no deeper state of its electron was found, and a hydrogen-like model with a calculated band mass of 0.19 free-electron masses binds it by under 0.01 eV. No negative state was found to be stable in the gap (though the crossing (+1/−1) lies only 0.02 eV inside the conduction band).", "Counting from the valence-band top, the study from r²SCAN+rVV10's energies, in the same gap, has (+1/−1) at 0.22 eV.", "At a charge of +1, it has 2 In at 2.17 to 2.22 Å, where Te had 3 In at 2.79 to 2.98 Å (of which 1 In is now 3.88 Å away), and lies 1.2 Å off the site, and 2 Te atoms have moved 0.7 to 0.8 Å off their sites.", "With so narrow a gap in r²SCAN the bands are far from parabolic, so the band mass is rough, and so is a shallow level's depth. Only the nearest neighbours are listed, so longer bonds may be left out.", "The remaining notes are on the crystal's structure and ground state.", "Spin–orbit coupling takes the ground state's density of states at the Fermi level from 0.00 to 0.02 per eV per atom."]}, "run_times": {"this_property": ["Our DFT code, r²SCAN single point (20 atoms, 18 k-points): 22 s on 4 vCPUs (AMD EPYC).", "Our DFT code, r²SCAN single point (20 atoms, 70 k-points): 16 s on 16 vCPUs (AMD EPYC).", "Our DFT code, r²SCAN single point with band energies, 4 runs (20 atoms, 40 k-points): from 16 s (bands at 15 k-points) to 37 s (bands at 83 k-points) on 16 vCPUs (AMD EPYC), summing to 91 s.", "Our DFT code, HSE06 single point with band energies, 5 runs (20 atoms, 18 k-points): from 5.8 min (bands at 10 k-points) to 11 min (bands at 6 k-points) on 32 vCPUs, summing to 41 min.", "Our DFT code, r²SCAN single point with band energies (20 atoms, 48 k-points, bands at 4 k-points): 16 s on 16 vCPUs (AMD EPYC).", "Our DFT code, r²SCAN DFPT permittivity and Born charges with their ground state (20 atoms, 15 k-points): 6.9 min on 16 vCPUs (AMD EPYC).", "Our DFT code, r²SCAN DFPT Γ-point phonons with their ground state (20 atoms, 15 k-points): 40 min on 16 vCPUs (AMD EPYC).", "pydefect, finite-size charge corrections, 14 runs: 2 to 4 s each on 4 vCPUs, summing to 37 s.", "Its runs, timed or not, include those on the perfect crystal, and the semilocal search for the defect's structures."]}}